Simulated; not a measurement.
{"title": "CHF₃ breaking its C–F bond, on bare Ir(111)", "sort": "an etchant's dissociation", "process": "chemical etching, by neutral molecules or atoms in a vacuum, with no ions, light or solvent", "equation": "the surface + CHF₃(g) → CHF₂ (on 1 Ir) + F (on 1 Ir)", "notation": "A star marks an atom that is bound to the rest of the solid, a dot a dangling bond, and (g) one molecule or atom in the gas.", "surface": "bare Ir(111).", "molecules": ["CHF₃, trifluoromethane"], "series": [{"series": "A molecule breaks one of its bonds on a bare surface (the surface: bare Ir(111))", "what_changes": "the etchant", "here": "CHF₃"}, {"series": "A molecule breaks one of its bonds on a bare surface (the etchant: CHF₃)", "what_changes": "the surface and its site", "here": "bare Ir(111)"}], "method": {"slab": "The slab was cut from the bulk crystal, with 4 atomic layers. The lowest 2 are held at the bulk's places. For this record DFT relaxed all but the 32 held atoms of the slab's 64 (Ir₆₄), in a periodic cell of 10.84 by 10.84 Å at 120° (1.02 nm²) that is 25 Å high.", "dft": "Plane-wave PAW DFT, with a cutoff of 570 eV (around which the plane waves fade out), a 3×3 mesh of k-points shifted from Γ by 0.5 and 0.5 of a step, Gaussian smearing of 0.2 eV and a dipole correction. Each gas is one molecule in a box, at the same cutoff. Structures were converged on r²SCAN+rVV10's own forces, to 0.03 eV/Å unless a doubt says otherwise, by our optimiser, in which a learned potential only chooses the next point. Each energy is then a single point with a search for lower electronic states, magnetic ones included. The values in rev-vdW-DF2 and RPBE are such single points on r²SCAN+rVV10's structures, and not those methods' own minima or saddles. RPBE has no dispersion term, so can put a state that dispersion binds, as it does a large adsorbed molecule, far too high.", "search": "Paths were searched with the potential PET-MAD (PET-MAD-S 1.6, learned from r²SCAN without spin), with D3(BJ) added. From 2 choices of reacting atoms it relaxed 112 poses with the bonds half made, tried to climb from 19 of them to saddles, and drove the bonds from 10 other starts, and found 18 paths, repeats included. The choices were of these sorts: with only F drawn to Ir; with F drawn to Ir and C to Ir. 5 of the lowest paths were then tried in DFT. The record gives one that runs downhill from the gas if there is one, and otherwise the lowest, preferring those without side reactions. Each saddle has a negative curvature in DFT, and was followed down on both sides. A lower path, or another reaction altogether, may exist. Any barrier between the gas and the path's start wasn't searched for in DFT. Beside those counts, a second search from 36 new starts, with another learned potential, offered DFT two further paths. The path that is given came from it. The lowest product was sought from poses of the whole gas, and then by 428 relaxations in another learned potential, with the fragments set down at random sites or as in like cases' products. DFT relaxed 4 of the forms that those searches gave. The times that are listed leave out those searches' runs on the potentials.", "zero_point_terms": "They are harmonic, from the vibrations of 6 atoms at and around the reacting bonds, with all the others held.", "warnings": "The optimiser's points go through the program's interface for dynamics, which can warn of a trajectory's energy whenever the search jumps to an unrelated structure. A real change of electronic state at a given structure shows against its single point, and is then listed as a doubt."}, "known_errors": ["This sort of step hasn't been checked against measurements. Where 17 saddles from the same search were set against experiments, mostly for small molecules on silicon and metals, r²SCAN+rVV10's energy from the gas was off by 0.38 eV on average (70% of their mean size), and too low in 16. In a related check of 14 measured bonds of H, O, Cl and I atoms to metals, r²SCAN+rVV10 overbound by a mean 12% (28% in the four with a halogen), where RPBE erred by 5%.", "In a random 44 steps with a whole barrier, a harder search from another seed moved that by a mean 0.04 eV (3%), and lowered no highest saddle by over 0.05 eV, but in two it found only a barrier 0.3 or 0.5 eV (5 or 48%) higher. Of eight with a partial or stray path, it lowered one by 1.05 eV (75% of those barriers' mean). Of 11 with no barrier, it gave a saddle in one. ", "Energies are electronic ones, extrapolated to no smearing, with no zero-point, thermal or entropy terms and no spin–orbit coupling. They hold for this slab and coverage, and the slab's size wasn't varied for this case.", "In tests on other adsorbates, a slab of six planes bound them more strongly than this one, by a mean 0.11 eV in r²SCAN+rVV10 (5% for CO)."], "doubts": ["Some of these results are doubtful; see the notes after them."], "reacting_bonds": {"mechanism_searched": "One C–F bond parts. The halves were drawn towards open atoms of the surface, but are free to end anywhere, or to part further.", "site_and_mechanism": "with only F drawn to Ir", "bonds_to_break": ["F67–C65"], "pairs_that_the_search_drew_together": ["Ir49–F67"]}, "outcome": "One saddle was found on the path. The lowest product found with no other bond of the gas parted is another form of CHF₂ (on 1 Ir) + F (on 1 Ir).", "values": [{"quantity": "barrier", "definition": "The energy of the saddle less that of the path's start.", "eV": {"r²SCAN+rVV10": 1.91, "rev-vdW-DF2": 1.84, "RPBE": 2.14}, "agreement": "The slab's 2 methods with dispersion span 0.07 eV, or 4% of r²SCAN+rVV10's value.", "zero_point_term_to_add_eV": {"r²SCAN+rVV10": -0.1}}, {"quantity": "saddle's energy from the gas", "definition": "The energy of the saddle less that of the reactants apart. It's negative where the saddle lies below the gas's level.", "eV": {"r²SCAN+rVV10": 1.63, "rev-vdW-DF2": 1.68, "RPBE": 2.33}, "agreement": "The slab's 2 methods with dispersion agree on the sign, and span 0.05 eV, or 3% of r²SCAN+rVV10's value. RPBE, without dispersion, has the same sign as r²SCAN+rVV10.", "zero_point_term_to_add_eV": {"r²SCAN+rVV10": -0.09}}, {"quantity": "reverse barrier", "definition": "The energy of the saddle less that of the path's end.", "eV": {"r²SCAN+rVV10": 1.81, "rev-vdW-DF2": 1.64, "RPBE": 1.54}, "agreement": "The slab's 2 methods with dispersion span 0.17 eV, or 9% of r²SCAN+rVV10's value.", "zero_point_term_to_add_eV": {"r²SCAN+rVV10": -0.05}}, {"quantity": "largest rise", "definition": "Each method's own largest rise from one state to a later one, between the reactants and the products, among the states that it calculated. In r²SCAN+rVV10 it's from the path's start to the saddle.", "eV": {"r²SCAN+rVV10": 1.91, "rev-vdW-DF2": 1.84, "RPBE": 2.33}, "agreement": "The slab's 2 methods with dispersion span 0.07 eV, or 4% of r²SCAN+rVV10's value.", "zero_point_term_to_add_eV": {"r²SCAN+rVV10": -0.1}}, {"quantity": "adsorption energy", "definition": "The energy of the path's start less that of the reactants apart. It's negative where the gas binds, before it reacts. Only places near the reacting sites were searched.", "eV": {"r²SCAN+rVV10": -0.28, "rev-vdW-DF2": -0.16, "RPBE": 0.19}, "agreement": "The slab's 2 methods with dispersion agree on the sign, and span 0.12 eV, or 43% of r²SCAN+rVV10's value. RPBE, without dispersion, has the opposite sign to r²SCAN+rVV10.", "zero_point_term_to_add_eV": {"r²SCAN+rVV10": 0.01}}, {"quantity": "reaction energy", "definition": "The energy of the path's end less that of the reactants apart. It's negative where the step releases energy. The product is the minimum in which this path ends, and may not be the lowest.", "eV": {"r²SCAN+rVV10": -0.17, "rev-vdW-DF2": 0.04, "RPBE": 0.79}, "agreement": "The slab's 2 methods with dispersion disagree on the sign, and span 0.21 eV, or 124% of r²SCAN+rVV10's value. RPBE, without dispersion, has the opposite sign to r²SCAN+rVV10.", "zero_point_term_to_add_eV": {"r²SCAN+rVV10": -0.04}}, {"quantity": "reaction energy to the lowest product found", "definition": "The energy of the same bond's splitting, to the lowest product of a separate search over sites and conformers, which a learned potential proposed and DFT relaxed. No path to that product was calculated. This case's series take this value. In it C65 is bonded to H66, F68, F69 and Ir61; F67 is bonded to Ir49.", "eV": {"r²SCAN+rVV10": -0.35, "rev-vdW-DF2": -0.14, "RPBE": 0.61}, "agreement": "The slab's 2 methods with dispersion agree on the sign, and span 0.21 eV, or 60% of r²SCAN+rVV10's value. RPBE, without dispersion, has the opposite sign to r²SCAN+rVV10."}], "rate_constants": {"about": "log₁₀ of rates in s⁻¹ over one saddle at one site, by harmonic transition-state theory. Each takes its method's energies, and r²SCAN+rVV10's quantum vibrations of the atoms that the zero-point terms cover, with those under 50 cm⁻¹ raised to that. The spread is that of the methods with dispersion. It isn't the whole error, since tunnelling, other paths, anharmonic motion and the other atoms' entropy are left out. None is given where a barrier is too low for the theory, or from a molecule that the method binds by under 3kT. They haven't been checked against measurements, and aren't rates of growth or etching.", "tables": [{"of": "From the gas over the saddle. It's for a free site and an ideal gas at 1 Torr, and holds while adsorbed molecules mostly desorb again. None is given where they would mostly fill the site.", "rates": [{"celsius": 25, "log10_per_second": {"r²SCAN+rVV10": -24.7, "rev-vdW-DF2": -25.5, "RPBE": -36.4}, "spread_in_decades": 0.8}, {"celsius": 250, "log10_per_second": {"r²SCAN+rVV10": -12.9, "rev-vdW-DF2": -13.4, "RPBE": -19.6}, "spread_in_decades": 0.5}, {"celsius": 600, "log10_per_second": {"r²SCAN+rVV10": -6.3, "rev-vdW-DF2": -6.6, "RPBE": -10.3}, "spread_in_decades": 0.3}]}, {"of": "From the path's start over the saddle. The molecule can desorb instead, so this doesn't rank gases by how readily they react.", "rates": [{"celsius": 25, "log10_per_second": {"r²SCAN+rVV10": -18.7, "rev-vdW-DF2": -17.6, "RPBE": null}, "spread_in_decades": 1.1}, {"celsius": 250, "log10_per_second": {"r²SCAN+rVV10": -5.3, "rev-vdW-DF2": -4.7, "RPBE": null}, "spread_in_decades": 0.6}, {"celsius": 600, "log10_per_second": {"r²SCAN+rVV10": 1.8, "rev-vdW-DF2": null, "RPBE": null}}]}, {"of": "Backwards from the path's end over the saddle.", "rates": [{"celsius": 25, "log10_per_second": {"r²SCAN+rVV10": -16.6, "rev-vdW-DF2": -13.8, "RPBE": -12.1}, "spread_in_decades": 2.8}, {"celsius": 250, "log10_per_second": {"r²SCAN+rVV10": -3.6, "rev-vdW-DF2": -2.0, "RPBE": -1.0}, "spread_in_decades": 1.6}, {"celsius": 600, "log10_per_second": {"r²SCAN+rVV10": 3.4, "rev-vdW-DF2": 4.3, "RPBE": 4.9}, "spread_in_decades": 0.9}]}]}, "states": {"about": "All of these are r²SCAN+rVV10's, unless a key names another method. An atom's number is its place in the cell, and a bonded neighbour is any atom within about 1.3 times the sum of the covalent radii, which at a saddle can be a mere contact. Energies count from the surface before the step, with any arriving gas far away. An imaginary wavenumber is from DFT's curvature along a direction that the optimiser's model gave, so its size is a lower limit. Stiff vibrations are the harmonic ones above 1300 cm⁻¹, of the atoms around the reacting bonds alone. Atoms' moments are Hirshfeld's. Where a molecule has no bound empty level, its LUMO is a state of its box. A d band's centre is taken from 10 eV below the Fermi level to 5 eV above. The dipole is the whole cell's, and is positive where its positive end is on top.", "in_order": [{"state": "the surface before the step", "is": "a minimum", "bonded_neighbours_Å": {"Ir49": "9 Ir at 2.68 to 2.71"}, "bader_charges_e": {"Ir49": -0.07}, "work_function_eV": 5.63, "d_band_centres_from_the_fermi_level_eV": {"Ir49": -2.39}, "dipole_e_Å": 0.01}, {"state": "the arriving gas", "is": "a molecule of CHF₃", "lengths_Å": {"F67–C65": 1.34}, "stiff_vibrations_per_cm": [1378, 1383, 3103], "bonded_neighbours_Å": {"C65": "H66 1.09, F68 1.34, F67 1.34, F69 1.34", "F67": "C65 1.34"}, "bader_charges_e": {"C65": 1.93, "F67": -0.67}, "homo_lumo_gap_eV": {"r²SCAN+rVV10": 9.86}}, {"state": "the path's start", "is": "a minimum", "energy_eV": -0.28, "lengths_Å": {"F67–C65": 1.34, "Ir49–F67": 3.16}, "stiff_vibrations_per_cm": [1369, 1369, 3057], "bonded_neighbours_Å": {"Ir49": "9 Ir at 2.68 to 2.71", "C65": "H66 1.09, F68 1.33, F69 1.34, F67 1.34", "F67": "C65 1.34"}, "bader_charges_e": {"Ir49": -0.04, "C65": 1.91, "F67": -0.68, "sum over the atoms from the gas": -0.04}, "work_function_eV": 5.76, "dipole_e_Å": -0.06}, {"state": "the saddle", "is": "a saddle", "energy_eV": 1.63, "lengths_Å": {"F67–C65": 2.13, "Ir49–F67": 2.02}, "imaginary_wavenumber_per_cm": 467, "stiff_vibrations_per_cm": [1399, 3039], "bonded_neighbours_Å": {"Ir49": "F67 2.02, 9 Ir at 2.69 to 2.74", "C65": "H66 1.09, F69 1.28, F68 1.28", "F67": "Ir49 2.02"}, "bader_charges_e": {"Ir49": 0.27, "C65": 1.52, "F67": -0.61, "sum over the atoms from the gas": -0.23}, "moments_muB": {"cell": 0.29, "Ir49": 0.0, "C65": 0.21, "F67": 0.01}, "work_function_eV": 5.19, "dipole_e_Å": 0.26}, {"state": "the path's end", "is": "a minimum", "energy_eV": -0.17, "lengths_Å": {"F67–C65": 3.03, "Ir49–F67": 1.94}, "stiff_vibrations_per_cm": [1335, 2999], "bonded_neighbours_Å": {"Ir49": "F67 1.94, 9 Ir at 2.68 to 2.76", "C65": "H66 1.10, F68 1.36, F69 1.36, Ir50 2.08", "F67": "Ir49 1.94"}, "bader_charges_e": {"Ir49": 0.34, "C65": 1.09, "F67": -0.58, "sum over the atoms from the gas": -0.76}, "work_function_eV": 6.03, "dipole_e_Å": -0.21, "other_bonds_since_the_reactants": "Ir50–C65 formed"}]}, "structures": {"about": "Positions in Å of the reacting groups and the atoms that hold them, with the vacuum along +z. The minima and saddles are r²SCAN+rVV10's. The slab is periodic in its plane, so two bonded atoms may be printed a cell apart.", "the path's start": "Ir49 0.00 6.26 12.57; Ir50 -1.36 8.61 12.57; C65 -0.07 7.80 16.05; H66 -0.88 8.26 15.48; F67 0.04 6.50 15.72; F68 -0.28 7.88 17.36; F69 1.10 8.39 15.77", "the saddle": "Ir49 0.00 6.27 12.62; Ir50 -1.35 8.61 12.59; C65 -1.11 8.17 15.48; H66 -1.60 8.98 14.94; F67 -0.14 6.47 14.63; F68 -1.87 7.33 16.09; F69 0.00 8.42 16.07", "the path's end": "Ir49 0.01 6.24 12.62; Ir50 -1.37 8.63 12.70; C65 -1.41 8.69 14.78; H66 -1.93 9.59 15.13; F67 0.10 6.08 14.55; F68 -2.05 7.61 15.31; F69 -0.15 8.72 15.31"}, "notes_on_the_results": {"doubts": ["The single point of the saddle has a force of 0.27 eV/Å, where the run that made its structure had 0.02. That run had no spin, and the single point has moments."]}, "run_times": ["search for the step's paths with the learned potential PET-MAD and D3(BJ) (69 atoms): 2,750 s on 16 vCPUs (AMD EPYC).", "starts for a second search with the learned potential PET-MAD and D3(BJ) (69 atoms): 301 s on 8 vCPUs (AMD EPYC).", "searches for saddles and their ends with a learned potential, and not DFT (69 atoms): 19 s on one shared H100.", "single points on a second search's paths with the learned potential PET-MAD and D3(BJ) (69 atoms): 56 s on 4 vCPUs (AMD EPYC).", "r²SCAN+rVV10 relaxation, with the learned potential PET-MAD choosing the steps, 8 runs (64 to 69 atoms): 191 to 909 s each on 16 vCPUs (AMD EPYC, AMD EPYC 9755, Intel Xeon).", "r²SCAN+rVV10 single point, with a search for lower electronic states, 11 runs (64 to 69 atoms): 771 to 1,435 s each on 16 vCPUs (AMD EPYC, AMD EPYC 9755, Intel Xeon).", "r²SCAN+rVV10 relaxation of a molecule in the DFT code, with the learned potential PET-MAD choosing the steps (5 atoms): 20 s on 8 vCPUs (AMD EPYC).", "r²SCAN+rVV10 single point of a molecule in the DFT code, with a search for lower electronic states (5 atoms): 22 s on 8 vCPUs (AMD EPYC).", "r²SCAN+rVV10 search for saddles and their ends in the DFT code, with the learned potential PET-MAD choosing the steps (69 atoms): 12,253 s on 16 vCPUs (AMD EPYC).", "rev-vdW-DF2 single point, with a search for lower electronic states, 2 runs (64 to 69 atoms): 479 to 629 s each on 16 vCPUs (AMD EPYC 9755, Intel Xeon).", "RPBE single point, with a search for lower electronic states, 2 runs (64 to 69 atoms): 476 to 554 s each on 16 vCPUs (AMD EPYC, Intel Xeon 6975P-C).", "rev-vdW-DF2 single point of a molecule in the DFT code, with a search for lower electronic states (5 atoms): 11 s on 8 vCPUs (AMD EPYC).", "RPBE single point of a molecule in the DFT code, with a search for lower electronic states (5 atoms): 7 s on 8 vCPUs (AMD EPYC).", "rev-vdW-DF2 single points on 3 structures in the DFT code, with a search for lower electronic states (69 atoms): 1,548 s on 16 vCPUs (AMD EPYC).", "RPBE single points on 3 structures in the DFT code, with a search for lower electronic states (69 atoms): 1,244 s on 16 vCPUs (AMD EPYC).", "r²SCAN+rVV10 force constants by finite differences in the DFT code, 4 runs (64 to 69 atoms): 224 to 4,911 s each on 16 vCPUs (AMD EPYC, Intel Xeon).", "r²SCAN+rVV10 force constants by finite differences in the DFT code (5 atoms): 59 s on 8 vCPUs (AMD EPYC)."]}